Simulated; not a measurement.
{"subject": "Diffusion of Pb along the Σ5 (210)[001] symmetric tilt boundary of Cu (fcc)", "series": ["Solutes and the host's own atoms diffusing along the Σ5 (210)[001] symmetric tilt boundary of Cu (fcc), in which the moving element changes", "Diffusion of Pb along grain boundaries of Cu (fcc), in which the boundary changes", "Diffusion of Pb along the Σ5 (210)[001] symmetric tilt boundary of metals, in which the host changes"], "method": "Plane-wave PAW r²SCAN, at a cutoff of 450 eV, with no spin–orbit coupling, zero-point energy, tunnelling or entropy. The periodic cell has 180 sites and one defect, 8.8 Å from its images. Its size is fixed, as are the atoms at its second boundary, 12.3 Å away. The perfect crystal's cell has 108 sites, and meshes that are about as dense. A learned potential proposed the defect's forms and the hops between them, some of several atoms at once, within about 4.5 Å of the boundary. An optimiser of ours then relaxed on r²SCAN's forces the forms that might be lowest, and the forms and saddles of the lowest routes, aiming at 0.03 eV/Å, on 4 k-points and with a Gaussian smearing of 0.25 eV. Those runs had no spin. It passed by those of the host's hops that the potential, corrected by the case's DFT results, put about 0.3 eV or more under their route's top. Hops in which atoms pass from site to site in a ring round the cell were left out. Each relaxed hop was traced from end to end, in steps that move no atom by more than about 1 Å, so a short one may have no points but its ends and its top. No frequencies were calculated. Each energy is a single point on 27 k-points, with a search for lower electronic states, extrapolated from a smearing of 0.15 eV. There the program solves a few k-points and interpolates to the rest, and the search's trials take a coarser mesh. The other methods are such single points on r²SCAN's deciding structures, on 27 k-points, scaled to their own volume of Cu: PBEsol (360 eV, lengths × 0.9964) and RPBE (360 eV, lengths × 1.0269). Lengths, charges and moments are r²SCAN's. A route is a chain of hops that carries Pb on without end, at least partly along the named direction, and its migration barrier is its highest point over that defect's lowest form. A guest and its vacancy or extra atom travel together, within about half the cell's width, so routes on which they part are left out. Each activation energy counts from the lowest state in its own cell, so where the boundary binds the mover it can have a higher one than the crystal and still carry more. An activation energy adds the cost of forming that defect from the lowest state of Pb in the same cell, with the host's atoms taken from or given to the perfect crystal.", "known_errors": "In random cases without a gap, a second search, twice as hard and on another potential, changed the easiest direction's value by 0.03 eV on average (2% of the mean value), and by over 0.1 eV in 4 of 32, and the other direction's by 0.02 eV on average (1% of the mean value), and by over 0.1 eV in 3 of 32. In tests, mostly of metals' grain boundaries, a new search in a cell of about twice the area changed the easiest direction's value by 0.15 eV on average (8% of the mean value), and by over 0.1 eV in 7 of 12, and the other direction's by 0.13 eV on average (6% of the mean value), and by over 0.1 eV in 3 of 11. One ordered boundary or interface at 0 K isn't a real one, which is more disordered and has many routes.", "lab_check": "This sort missed its lab check, of activation energies in metals. Differences between guests in one metal were off by 0.41 eV, or 148% of their measured size. Differences between metals' self-diffusion were off by 0.50 eV, or 54% of their measured size. Most guests' measurements are of the triple product, which includes segregation, and were compared with the route's top over the guest in the perfect crystal. The median of three of our higher-energy boundaries stood for a polycrystal. Each was taken in its easiest direction, though a real polycrystal needs the harder ones too.", "clean_boundary": {"method": "r²SCAN", "crystal": "fcc", "sigma": 5, "disorientation_deg": 36.87, "energy_J_m2": 0.999, "excess_volume_A": 0.35, "work_of_separation_J_m2": 2.86, "roomiest_hole_radius_A": 2.02, "roomiest_hole_radius_in_the_bulk_A": 1.79, "repeat_in_coincidence_cells": 1, "found_by": "A search of 1,082 trials on interatomic potentials, ranked by the learned PET-MAD, varied the grains' slide, the boundary's number of atoms and its repeat, at the crystal's composition. r²SCAN relaxed the lowest candidates, and this is the lowest of those that ended soundly, or the simplest that ties with it."}, "doubts": ["Some of these results are doubtful; see the notes after them."], "in_the_perfect_crystal": [{"defect": "Pb on a site", "searched": {"PET-MAD": {"starts": 5, "forms": 1}, "r²SCAN": {"forms": 1}}, "forms": [{"form": "A", "Pb": {"neighbours_A": {"Cu": [2.65, 2.65, 2.65, 2.65, 2.65, 2.65, 2.65, 2.65, 2.65, 2.65, 2.65, 2.65]}, "next_atom_beyond_those_A": 3.59, "Voronoi_volume_A3": 13.2, "from_the_nearest_Cu_site_A": 0.0, "Bader_charge_e": 0.13}, "over_the_lowest_form_eV": {"r²SCAN": 0.0}}], "lowest_form_over_the_lowest_state_of_Pb_here_eV": {"r²SCAN": 0.0, "PBEsol": 0.0, "RPBE": 0.0}}, {"defect": "Pb in place of Cu, with one Cu vacancy", "searched": {"PET-MAD": {"starts": 20, "forms": 5, "paths": 9}, "r²SCAN": {"forms": 2, "paths": 2, "further_tops_looked_at": 1}}, "forms": [{"form": "A", "Pb": {"neighbours_A": {"Cu": [2.58, 2.58, 2.58, 2.58, 2.65, 2.65, 2.76, 2.76, 2.76, 2.76, 2.85]}, "next_atom_beyond_those_A": 3.34, "Voronoi_volume_A3": 14.8, "from_the_nearest_Cu_site_A": 0.31, "Bader_charge_e": 0.17}, "emptiest_Cu_site_before_it_was_emptied": {"neighbours_A": {"Cu": [2.53, 2.53, 2.53, 2.53, 2.53, 2.53, 2.53, 2.53, 2.53, 2.53, 2.53, 2.53]}, "next_atom_beyond_those_A": 3.58, "Voronoi_volume_A3": 11.4}, "nearest_atom_to_that_site_now_A": 2.22, "Pb_to_that_A": 2.22, "over_the_lowest_form_eV": {"r²SCAN": 0.0}}, {"form": "B", "Pb": {"neighbours_A": {"Cu": [2.64, 2.65, 2.65, 2.65, 2.65, 2.65, 2.65, 2.66, 2.66, 2.66, 2.66, 2.67]}, "next_atom_beyond_those_A": 3.57, "Voronoi_volume_A3": 13.2, "from_the_nearest_Cu_site_A": 0.02, "Bader_charge_e": 0.13}, "emptiest_Cu_site_before_it_was_emptied": {"neighbours_A": {"Cu": [2.53, 2.53, 2.53, 2.53, 2.53, 2.53, 2.53, 2.53, 2.53, 2.53, 2.53, 2.53]}, "next_atom_beyond_those_A": 3.58, "Voronoi_volume_A3": 11.4}, "nearest_atom_to_that_site_now_A": 2.4, "Pb_to_that_A": 4.36, "over_the_lowest_form_eV": {"r²SCAN": 0.51}}], "lowest_form_over_the_lowest_state_of_Pb_here_eV": {"r²SCAN": 0.63, "PBEsol": 0.73, "RPBE": 0.55}, "main_hops": [{"hop": 1, "between_forms": ["A", "A"], "atoms_that_move_A": [["Pb", 1.91]], "Pb_at_the_top": {"neighbours_A": {"Cu": [2.49, 2.49, 2.49, 2.49, 2.83, 2.83, 2.83, 2.83]}, "next_atom_beyond_those_A": 3.33, "Voronoi_volume_A3": 16.1, "Bader_charge_e": 0.27}, "top_over_its_two_ends_eV": {"r²SCAN": [0.28, 0.28]}, "top_over_the_lowest_form_eV": {"r²SCAN": 0.28}}, {"hop": 2, "between_forms": ["A", "B"], "atoms_that_move_A": [["Cu", 2.39]], "Cu_at_the_top": {"neighbours_A": {"Cu": [2.33, 2.34, 2.35, 2.37]}, "next_atom_beyond_those_A": 2.7, "Voronoi_volume_A3": 14.5, "Bader_charge_e": 0.07}, "top_over_its_two_ends_eV": {"r²SCAN": [0.89, 0.38]}, "top_over_the_lowest_form_eV": {"r²SCAN": 0.89}}], "lowest_route_in_any_direction": {"hops_in_a_repeat": 7, "repeat_A": 2.53, "highest_hop": 2, "migration_barrier_eV": {"r²SCAN": 0.89, "PBEsol": 0.9, "RPBE": 0.76}}}, {"defect": "Pb as an interstitial, or on a site beside an interstitial Cu atom", "not_calculated": "The learned potential put this defect's forms, and any routes that it found, over 1 eV above another's."}], "at_the_boundary": [{"defect": "Pb on a site", "searched": {"PET-MAD": {"starts": 22, "forms": 6}, "r²SCAN": {"forms": 1}}, "forms": [{"form": "A", "Pb": {"height_A": 0.0, "neighbours_A": {"Cu": [2.73, 2.73, 2.73, 2.73, 2.74, 2.74, 2.74, 2.75, 2.76, 2.76, 2.78, 2.78]}, "next_atom_beyond_those_A": 3.56, "Voronoi_volume_A3": 15.2, "from_the_nearest_Cu_site_A": 0.06, "Bader_charge_e": 0.18}, "over_the_lowest_form_eV": {"r²SCAN": 0.0}}], "lowest_form_over_the_lowest_state_of_Pb_here_eV": {"r²SCAN": 0.4, "PBEsol": 0.44, "RPBE": 0.42}}, {"defect": "Pb in place of Cu, with one Cu vacancy", "searched": {"PET-MAD": {"starts": 219, "forms": 139, "paths": 231}, "r²SCAN": {"forms": 16, "paths": 13, "further_tops_looked_at": 8}}, "forms": [{"form": "A", "Pb": {"height_A": 0.0, "neighbours_A": {"Cu": [2.7, 2.71, 2.72, 2.86, 2.86, 2.88, 2.89, 2.95, 2.95, 3.18, 3.19, 3.19, 3.2, 3.37, 3.38]}, "next_atom_beyond_those_A": 3.74, "Voronoi_volume_A3": 17.2, "from_the_nearest_Cu_site_A": 1.13, "Bader_charge_e": 0.24}, "emptiest_Cu_site_before_it_was_emptied": {"height_A": 1.13, "neighbours_A": {"Cu": [2.27, 2.4, 2.44, 2.44, 2.45, 2.45, 2.47, 2.62, 2.62, 2.7]}, "next_atom_beyond_those_A": 3.44, "Voronoi_volume_A3": 11.8}, "nearest_atom_to_that_site_now_A": 1.14, "Pb_to_that_A": 1.14, "over_the_lowest_form_eV": {"r²SCAN": 0.0}}, {"form": "B", "Pb": {"height_A": 1.06, "neighbours_A": {"Cu": [2.44, 2.57, 2.59, 2.63, 2.68, 2.68, 2.71, 2.74, 2.87, 2.96]}, "next_atom_beyond_those_A": 3.4, "Voronoi_volume_A3": 14.9, "from_the_nearest_Cu_site_A": 0.27, "Bader_charge_e": 0.13}, "emptiest_Cu_site_before_it_was_emptied": {"height_A": 1.13, "neighbours_A": {"Cu": [2.27, 2.4, 2.44, 2.44, 2.45, 2.45, 2.47, 2.62, 2.62, 2.7]}, "next_atom_beyond_those_A": 3.44, "Voronoi_volume_A3": 11.8}, "nearest_atom_to_that_site_now_A": 1.56, "Pb_to_that_A": 4.19, "host_atoms_well_off_their_sites": 1, "over_the_lowest_form_eV": {"r²SCAN": 1.44}}], "lowest_form_over_the_lowest_state_of_Pb_here_eV": {"r²SCAN": 0.0, "PBEsol": 0.0, "RPBE": 0.0}, "main_hops": [{"hop": 1, "between_forms": ["one that isn't listed", "one that isn't listed"], "atoms_that_move_A": [["Cu", 2.14], ["Cu", 2.0], ["Cu", 1.43], ["Cu", 0.95]], "Cu_at_the_top": {"height_A": 1.73, "neighbours_A": {"Cu": [2.27, 2.33, 2.37, 2.4, 2.44, 2.45, 2.63, 2.66, 2.69]}, "next_atom_beyond_those_A": 3.0, "Voronoi_volume_A3": 12.2, "Bader_charge_e": -0.03}, "top_over_the_lowest_form_eV": {"r²SCAN": 1.45}}, {"hop": 2, "between_forms": ["B", "one that isn't listed"], "atoms_that_move_A": [["Pb", 2.19], ["Cu", 1.79], ["Cu", 0.86]], "Pb_at_the_top": {"height_A": 1.11, "neighbours_A": {"Cu": [2.47, 2.55, 2.56, 2.65, 2.66, 2.68, 2.8, 2.87, 2.88]}, "next_atom_beyond_those_A": 3.17, "Voronoi_volume_A3": 15.3, "Bader_charge_e": 0.15}, "top": "A saddle that converged only to 0.12 eV/Å.", "top_over_the_lowest_form_eV": {"r²SCAN": 1.49}}, {"hop": 3, "between_forms": ["one that isn't listed", "one that isn't listed"], "atoms_that_move_A": [["Cu", 2.6], ["Cu", 2.01], ["Pb", 1.93]], "Pb_at_the_top": {"height_A": 0.63, "neighbours_A": {"Cu": [2.62, 2.72, 2.73, 2.75, 2.78, 2.82, 2.93, 3.02, 3.15, 3.19, 3.19]}, "next_atom_beyond_those_A": 3.35, "Voronoi_volume_A3": 18.1, "Bader_charge_e": 0.26}, "top_over_the_lowest_form_eV": {"r²SCAN": 1.5}}, {"hop": 4, "between_forms": ["B", "A"], "atoms_that_move_A": [["Cu", 2.45], ["Cu", 2.41], ["Cu", 1.91], ["Pb", 1.1], ["Cu", 0.99]], "Pb_at_the_top": {"height_A": 0.93, "neighbours_A": {"Cu": [2.44, 2.6, 2.65, 2.65, 2.65, 2.69, 2.74, 2.76, 2.78, 2.81]}, "next_atom_beyond_those_A": 3.43, "Voronoi_volume_A3": 14.8, "Bader_charge_e": 0.15}, "top_over_its_two_ends_eV": {"r²SCAN": [0.1, 1.53]}, "top_over_the_lowest_form_eV": {"r²SCAN": 1.53}}], "lowest_route_along_[001]": {"highest_hop": 4, "migration_barrier_eV": {"r²SCAN": 1.53, "PBEsol": 1.64, "RPBE": 1.36}}, "lowest_route_along_[1-20]": {"highest_hop": 4, "migration_barrier_eV": {"r²SCAN": 1.53, "PBEsol": 1.64, "RPBE": 1.36}}}, {"defect": "Pb as an interstitial, or on a site beside an interstitial Cu atom", "searched": {"PET-MAD": {"starts": 146, "forms": 75, "paths": 652}, "r²SCAN": {"forms": 12, "paths": 8, "further_tops_looked_at": 5}}, "forms": [{"form": "A", "Pb": {"height_A": 0.0, "neighbours_A": {"Cu": [2.68, 2.68, 2.71, 2.73, 2.73, 2.78, 2.78, 2.8, 2.8, 2.84, 2.84, 2.91, 2.91]}, "next_atom_beyond_those_A": 3.49, "Voronoi_volume_A3": 15.3, "from_the_nearest_Cu_site_A": 0.05, "Bader_charge_e": 0.23}, "Cu_atom_farthest_off_a_site": {"height_A": 0.0, "neighbours_A": {"Cu": [2.31, 2.31, 2.34, 2.34, 2.34, 2.38, 2.38, 2.59, 2.85, 2.87], "Pb": [2.71]}, "next_atom_beyond_those_A": 3.68, "Voronoi_volume_A3": 10.8, "from_the_nearest_Cu_site_A": 2.0}, "Pb_to_that_A": 2.71, "host_atoms_well_off_their_sites": 1, "over_the_lowest_form_eV": {"r²SCAN": 0.0}}, {"form": "B", "Pb": {"height_A": 0.0, "neighbours_A": {"Cu": [2.68, 2.68, 2.71, 2.73, 2.73, 2.76, 2.77, 2.81, 2.81, 2.84, 2.84, 2.9, 2.9]}, "next_atom_beyond_those_A": 3.51, "Voronoi_volume_A3": 15.3, "from_the_nearest_Cu_site_A": 0.07, "Bader_charge_e": 0.23}, "Cu_atom_farthest_off_a_site": {"height_A": 0.0, "neighbours_A": {"Cu": [2.31, 2.32, 2.33, 2.33, 2.34, 2.38, 2.38, 2.61, 2.85, 2.86], "Pb": [2.71]}, "next_atom_beyond_those_A": 3.69, "Voronoi_volume_A3": 10.8, "from_the_nearest_Cu_site_A": 1.99}, "Pb_to_that_A": 2.71, "host_atoms_well_off_their_sites": 1, "over_the_lowest_form_eV": {"r²SCAN": 0.02}}, {"form": "C", "Pb": {"height_A": 1.1, "neighbours_A": {"Cu": [2.58, 2.61, 2.67, 2.78, 2.78, 2.85, 2.85, 2.94, 2.98, 3.11, 3.17, 3.24]}, "next_atom_beyond_those_A": 3.27, "Voronoi_volume_A3": 16.7, "from_the_nearest_Cu_site_A": 0.81, "Bader_charge_e": 0.25}, "Cu_atom_farthest_off_a_site": {"height_A": 0.01, "neighbours_A": {"Cu": [2.29, 2.3, 2.32, 2.34, 2.34, 2.35, 2.38, 2.46, 2.58, 2.79, 2.87]}, "next_atom_beyond_those_A": 3.66, "Voronoi_volume_A3": 10.3, "from_the_nearest_Cu_site_A": 1.9}, "Pb_to_that_A": 4.02, "host_atoms_well_off_their_sites": 2, "over_the_lowest_form_eV": {"r²SCAN": 0.41}}, {"form": "D", "Pb": {"height_A": 1.8, "neighbours_A": {"Cu": [2.59, 2.65, 2.7, 2.71, 2.72, 2.8, 2.87, 2.9, 3.0, 3.06, 3.21]}, "next_atom_beyond_those_A": 3.33, "Voronoi_volume_A3": 16.9, "from_the_nearest_Cu_site_A": 1.21, "Bader_charge_e": 0.24}, "Cu_atom_farthest_off_a_site": {"height_A": 0.02, "neighbours_A": {"Cu": [2.3, 2.3, 2.32, 2.33, 2.34, 2.36, 2.37, 2.42, 2.52, 2.87, 2.93]}, "next_atom_beyond_those_A": 3.64, "Voronoi_volume_A3": 10.3, "from_the_nearest_Cu_site_A": 1.96}, "Pb_to_that_A": 4.19, "host_atoms_well_off_their_sites": 3, "over_the_lowest_form_eV": {"r²SCAN": 0.74}}, {"form": "E", "Pb": {"height_A": 1.2, "neighbours_A": {"Cu": [2.49, 2.59, 2.6, 2.6, 2.64, 2.66, 2.71, 2.85, 2.86, 3.12, 3.14]}, "next_atom_beyond_those_A": 3.33, "Voronoi_volume_A3": 15.2, "from_the_nearest_Cu_site_A": 0.77, "Bader_charge_e": 0.18}, "Cu_atom_farthest_off_a_site": {"height_A": 0.01, "neighbours_A": {"Cu": [2.28, 2.29, 2.36, 2.37, 2.38, 2.42, 2.51, 2.54], "Pb": [2.6]}, "next_atom_beyond_those_A": 2.9, "Voronoi_volume_A3": 11.0, "from_the_nearest_Cu_site_A": 2.0}, "Pb_to_that_A": 2.6, "host_atoms_well_off_their_sites": 2, "over_the_lowest_form_eV": {"r²SCAN": 0.76}}, {"form": "F", "Pb": {"height_A": 1.0, "neighbours_A": {"Cu": [2.48, 2.55, 2.55, 2.58, 2.64, 2.68, 2.69, 2.79, 2.83, 2.95, 3.01]}, "next_atom_beyond_those_A": 3.23, "Voronoi_volume_A3": 14.4, "from_the_nearest_Cu_site_A": 0.38, "Bader_charge_e": 0.14}, "Cu_atom_farthest_off_a_site": {"height_A": 0.05, "neighbours_A": {"Cu": [2.24, 2.28, 2.36, 2.38, 2.45, 2.47, 2.54, 2.58], "Pb": [2.58]}, "next_atom_beyond_those_A": 3.12, "Voronoi_volume_A3": 11.2, "from_the_nearest_Cu_site_A": 1.81}, "Pb_to_that_A": 2.58, "host_atoms_well_off_their_sites": 1, "over_the_lowest_form_eV": {"r²SCAN": 0.81}}, {"form": "G", "Pb": {"height_A": 1.44, "neighbours_A": {"Cu": [2.51, 2.53, 2.54, 2.74, 2.74, 2.75, 2.76, 2.81]}, "next_atom_beyond_those_A": 3.11, "Voronoi_volume_A3": 15.4, "from_the_nearest_Cu_site_A": 0.72, "Bader_charge_e": 0.23}, "Cu_atom_farthest_off_a_site": {"height_A": 0.02, "neighbours_A": {"Cu": [2.29, 2.33, 2.35, 2.35, 2.38, 2.38, 2.67, 2.77, 2.82, 2.93], "Pb": [2.51]}, "next_atom_beyond_those_A": 3.63, "Voronoi_volume_A3": 11.2, "from_the_nearest_Cu_site_A": 1.74}, "Pb_to_that_A": 2.51, "host_atoms_well_off_their_sites": 3, "over_the_lowest_form_eV": {"r²SCAN": 0.93}}], "lowest_form_over_the_lowest_state_of_Pb_here_eV": {"r²SCAN": 0.74, "PBEsol": 0.77, "RPBE": 0.71}, "main_hops": [{"hop": 1, "between_forms": ["E", "G"], "atoms_that_move_A": [["Cu", 1.66], ["Pb", 1.01]], "Pb_at_the_top": {"height_A": 1.43, "neighbours_A": {"Cu": [2.51, 2.52, 2.52, 2.67, 2.72, 2.74, 2.75, 2.81, 2.95]}, "next_atom_beyond_those_A": 3.22, "Voronoi_volume_A3": 15.4, "Bader_charge_e": 0.24}, "top_over_its_two_ends_eV": {"r²SCAN": [0.27, 0.1]}, "top_over_the_lowest_form_eV": {"r²SCAN": 1.02}}, {"hop": 2, "between_forms": ["one that isn't listed", "one that isn't listed"], "atoms_that_move_A": [["Cu", 1.62], ["Cu", 1.24]], "Cu_at_the_top": {"height_A": 0.67, "neighbours_A": {"Cu": [2.28, 2.29, 2.4, 2.44, 2.57, 2.57, 2.65, 2.7]}, "next_atom_beyond_those_A": 2.95, "Voronoi_volume_A3": 13.0, "Bader_charge_e": -0.02}, "top_over_the_lowest_form_eV": {"r²SCAN": 1.17}}, {"hop": 3, "between_forms": ["one that isn't listed", "one that isn't listed"], "atoms_that_move_A": [["Cu", 2.29], ["Cu", 2.1], ["Pb", 0.92]], "Pb_at_the_top": {"height_A": 1.4, "neighbours_A": {"Cu": [2.57, 2.6, 2.61, 2.62, 2.67, 2.67, 2.7, 2.71, 2.92, 2.98]}, "next_atom_beyond_those_A": 3.29, "Voronoi_volume_A3": 15.3, "Bader_charge_e": 0.15}, "top_over_the_lowest_form_eV": {"r²SCAN": 1.21}}, {"hop": 4, "between_forms": ["E", "D"], "atoms_that_move_A": [["Cu", 2.29], ["Cu", 2.13], ["Pb", 0.99]], "Pb_at_the_top": {"height_A": 1.44, "neighbours_A": {"Cu": [2.59, 2.62, 2.63, 2.63, 2.68, 2.7, 2.71, 2.74, 2.94, 3.0, 3.07]}, "next_atom_beyond_those_A": 3.42, "Voronoi_volume_A3": 15.4, "Bader_charge_e": 0.17}, "top": "A saddle that converged only to 0.12 eV/Å.", "top_over_its_two_ends_eV": {"r²SCAN": [0.46, 0.47]}, "top_over_the_lowest_form_eV": {"r²SCAN": 1.22}}, {"hop": 5, "between_forms": ["one that isn't listed", "one that isn't listed"], "atoms_that_move_A": [["Cu", 2.14], ["Cu", 2.11], ["Cu", 1.69], ["Cu", 1.27], ["Pb", 0.82]], "Pb_at_the_top": {"height_A": 2.01, "neighbours_A": {"Cu": [2.56, 2.57, 2.69, 2.69, 2.7, 2.73, 2.77, 2.83, 2.91, 3.04, 3.08]}, "next_atom_beyond_those_A": 3.44, "Voronoi_volume_A3": 15.9, "Bader_charge_e": 0.19}, "top_over_the_lowest_form_eV": {"r²SCAN": 1.22}}, {"hop": 6, "between_forms": ["C", "F"], "atoms_that_move_A": [["Cu", 2.72], ["Cu", 2.0], ["Pb", 1.63]], "Pb_at_the_top": {"height_A": 1.2, "neighbours_A": {"Cu": [2.53, 2.54, 2.56, 2.59, 2.6, 2.76, 2.77, 2.8, 2.85, 2.91, 3.16]}, "next_atom_beyond_those_A": 3.19, "Voronoi_volume_A3": 14.7, "Bader_charge_e": 0.18}, "top_over_its_two_ends_eV": {"r²SCAN": [0.98, 0.57]}, "top_over_the_lowest_form_eV": {"r²SCAN": 1.38}}], "lowest_route_along_[001]": {"hops_in_a_repeat": 8, "repeat_A": {"[001]": 3.58, "[1-20]": 0.0}, "highest_hop": 5, "migration_barrier_eV": {"r²SCAN": 1.22, "PBEsol": 1.28, "RPBE": 1.07}}, "lowest_route_along_[1-20]": {"hops_in_a_repeat": 6, "repeat_A": {"[001]": 1.79, "[1-20]": 4.0}, "highest_hop": 6, "migration_barrier_eV": {"r²SCAN": 1.38, "PBEsol": 1.42, "RPBE": 1.19}}}], "result": {"in the perfect crystal": {"carried_in_r²SCAN_by": "Pb in place of Cu, with one Cu vacancy", "activation_energy_eV": {"r²SCAN": 1.52, "PBEsol": 1.63, "RPBE": 1.31}}, "along [001]": {"carried_in_r²SCAN_by": "Pb in place of Cu, with one Cu vacancy", "activation_energy_eV": {"r²SCAN": 1.53, "PBEsol": 1.64, "RPBE": 1.36}}, "along [1-20]": {"carried_in_r²SCAN_by": "Pb in place of Cu, with one Cu vacancy", "activation_energy_eV": {"r²SCAN": 1.53, "PBEsol": 1.64, "RPBE": 1.36}}, "segregation_energy_eV_negative_if_bound": {"r²SCAN": -1.59, "PBEsol": -1.63, "RPBE": -1.44}, "easiest_top_over_the_lowest_state_in_the_perfect_crystal_eV": {"r²SCAN": -0.06, "PBEsol": 0.01, "RPBE": -0.07}, "easiest_direction_less_the_perfect_crystal_eV": {"r²SCAN": 0.01, "PBEsol": 0.01, "RPBE": 0.05}, "agreement": "In r²SCAN, PBEsol and RPBE the difference is within 0.05 eV of zero.", "with_the_segregation_energy_counted": {"about": "That difference plus the segregation energy is the change in the activation energy of the flux of Pb, while it's dilute and in equilibrium with the perfect crystal. A strongly bound one soon fills its sites, and then gains less.", "easiest_direction_less_the_perfect_crystal_eV": {"r²SCAN": -1.58, "PBEsol": -1.61, "RPBE": -1.38}, "agreement": "The methods agree on the sign. In r²SCAN, PBEsol and RPBE that flux has a lower activation energy along the boundary. They span 0.23 eV, or 14% of the largest."}, "log10_rates": {"about": "The common logarithm of (kT/h) exp(−E/kT), per second, with that activation energy as E. The prefactor is assumed, and entropies and correlation are left out, so it may be off by a few powers of ten.", "at_100_C": {"easiest direction": {"r²SCAN": -7.8, "PBEsol": -9.3, "RPBE": -5.5, "spread": 3.8}, "perfect crystal": {"r²SCAN": -7.6, "PBEsol": -9.1, "RPBE": -4.8, "spread": 4.3}}, "at_400_C": {"easiest direction": {"r²SCAN": 1.7, "PBEsol": 0.9, "RPBE": 3.0, "spread": 2.1}, "perfect crystal": {"r²SCAN": 1.8, "PBEsol": 0.9, "RPBE": 3.3, "spread": 2.4}}}}, "structures": {"of": "Pb in place of Cu, with one Cu vacancy, at the boundary, relaxed in r²SCAN", "cell_A": [[10.727, 0.0, 0.0], [3.5757, 7.9954, 0.0], [0.0, 0.0, 24.6857]], "boundary_at_z_A": 12.34, "symbols": "Cu Cu Cu Cu Cu Cu Cu Cu Cu Cu Cu Cu Cu Cu Cu Cu Cu Cu Cu Cu Cu Cu Cu Cu Cu Cu Cu Cu Cu Cu Cu Cu Cu Cu Cu Cu Cu Cu Cu Cu Cu Cu Cu Cu Cu Cu Cu Cu Cu Cu Cu Cu Cu Cu Cu Cu Cu Cu Cu Cu Cu Cu Cu Cu Cu Cu Cu Cu Cu Cu Cu Cu Cu Cu Cu Cu Cu Cu Cu Cu Cu Cu Cu Cu Cu Cu Cu Cu Cu Cu Cu Cu Cu Cu Cu Cu Cu Cu Cu Cu Cu Cu Cu Cu Cu Cu Cu Cu Cu Cu Cu Cu Cu Cu Cu Cu Cu Cu Cu Cu Cu Cu Cu Cu Cu Cu Cu Cu Cu Cu Cu Cu Cu Cu Cu Cu Cu Cu Cu Cu Cu Cu Cu Cu Cu Cu Cu Cu Cu Cu Cu Cu Cu Cu Cu Cu Cu Cu Cu Cu Cu Cu Cu Cu Cu Cu Cu Cu Cu Cu Cu Cu Cu Cu Cu Cu Cu Cu Pb", "lowest_form_A": [[-0.89, 3.9, 0.0], [0.89, 2.36, 1.13], [2.68, 0.77, 1.67], [2.68, 0.77, 23.01], [0.89, 2.36, 23.55], [2.68, 3.9, 0.0], [4.47, 2.36, 1.13], [6.26, 0.77, 1.67], [6.26, 0.77, 23.01], [4.47, 2.36, 23.55], [0.89, 7.9, 0.0], [2.68, 6.36, 1.13], [4.47, 4.77, 1.67], [4.47, 4.77, 23.01], [2.68, 6.36, 23.55], [6.26, 3.9, 0.0], [8.04, 2.36, 1.13], [9.83, 0.77, 1.67], [9.83, 0.77, 23.01], [8.04, 2.36, 23.55], [4.47, 7.9, 0.0], [6.26, 6.36, 1.13], [8.04, 4.77, 1.67], [8.04, 4.77, 23.01], [6.26, 6.36, 23.55], [8.04, 7.9, 0.0], [9.83, 6.36, 1.13], [11.62, 4.77, 1.67], [11.62, 4.77, 23.01], [9.83, 6.36, 23.55], [-0.89, 3.21, 2.57], [0.89, 1.57, 3.4], [0.89, 3.99, 4.17], [-0.89, 2.39, 4.98], [0.89, 0.79, 5.78], [0.9, 3.19, 6.59], [2.66, 1.59, 7.4], [0.9, -0.01, 8.21], [0.89, 2.39, 9.04], [2.65, 0.79, 9.82], [-0.89, 3.22, 10.69], [2.92, -0.13, 12.34], [0.93, -0.78, 13.97], [-0.89, 3.21, 14.0], [2.65, 0.79, 14.86], [0.89, 2.39, 15.64], [0.9, -0.01, 16.48], [2.66, 1.59, 17.29], [0.89, 3.19, 18.1], [0.89, 0.79, 18.9], [-0.89, 2.39, 19.7], [0.89, 3.99, 20.52], [0.89, 1.57, 21.28], [-0.89, 3.21, 22.12], [2.68, 3.21, 2.56], [4.47, 1.57, 3.4], [4.47, 3.98, 4.16], [2.67, 2.39, 4.98], [4.46, 0.79, 5.78], [4.46, 3.19, 6.57], [6.26, 1.59, 7.37], [4.45, 0.0, 8.16], [4.45, 2.41, 8.94], [6.25, 0.78, 9.76], [2.67, 3.23, 10.69], [4.48, 1.62, 11.21], [6.23, 0.06, 12.34], [4.48, 1.62, 13.48], [2.67, 3.23, 13.99], [6.25, 0.78, 14.93], [4.45, 2.41, 15.74], [4.45, 0.0, 16.52], [6.26, 1.59, 17.31], [4.46, 3.19, 18.12], [4.46, 0.79, 18.9], [2.67, 2.39, 19.71], [4.47, 3.98, 20.52], [4.47, 1.57, 21.28], [2.68, 3.21, 22.12], [0.89, 7.21, 2.56], [2.68, 5.57, 3.4], [2.68, 7.99, 4.16], [0.9, 6.39, 4.97], [2.68, 4.78, 5.79], [2.69, 7.19, 6.56], [4.47, 5.58, 7.37], [2.67, 3.99, 8.21], [2.7, 6.42, 8.94], [4.48, 4.77, 9.78], [0.85, 7.18, 10.61], [2.71, 5.64, 11.2], [4.49, 4.07, 12.34], [2.71, 5.64, 13.49], [0.85, 7.18, 14.07], [4.48, 4.77, 14.91], [2.7, 6.42, 15.74], [2.67, 3.99, 16.48], [4.46, 5.58, 17.31], [2.69, 7.19, 18.13], [2.68, 4.78, 18.89], [0.9, 6.39, 19.72], [2.68, 7.99, 20.53], [2.68, 5.56, 21.28], [0.89, 7.21, 22.12], [6.26, 3.21, 2.56], [8.05, 1.57, 3.41], [8.05, 3.99, 4.16], [6.26, 2.39, 4.97], [8.06, 0.79, 5.79], [8.06, 3.19, 6.57], [9.86, 1.58, 7.41], [8.06, -0.0, 8.18], [8.07, 2.4, 8.95], [9.87, 0.77, 9.84], [6.26, 3.2, 10.65], [8.03, 1.6, 11.21], [9.62, -0.11, 12.34], [8.03, 1.6, 13.48], [6.26, 3.2, 14.03], [9.87, 0.77, 14.84], [8.06, 2.4, 15.74], [8.06, -0.0, 16.5], [9.85, 1.58, 17.28], [8.06, 3.19, 18.12], [8.06, 0.79, 18.89], [6.26, 2.39, 19.71], [8.05, 3.99, 20.52], [8.05, 1.57, 21.28], [6.26, 3.21, 22.12], [4.47, 7.2, 2.56], [6.26, 5.56, 3.4], [6.26, 7.98, 4.16], [4.47, 6.39, 4.97], [6.26, 4.78, 5.78], [6.25, 7.19, 6.56], [8.04, 5.59, 7.37], [6.26, 3.98, 8.18], [6.24, 6.41, 8.94], [8.04, 4.75, 9.75], [4.5, 7.22, 10.72], [6.29, 5.59, 11.2], [8.04, 4.04, 12.34], [6.29, 5.59, 13.48], [8.04, 4.75, 14.93], [6.24, 6.41, 15.75], [6.25, 3.98, 16.5], [8.04, 5.59, 17.32], [6.25, 7.19, 18.13], [6.25, 4.78, 18.9], [4.47, 6.38, 19.72], [6.26, 7.99, 20.53], [6.26, 5.56, 21.28], [4.47, 7.2, 22.12], [8.05, 7.2, 2.56], [9.83, 5.57, 3.41], [9.83, 7.99, 4.16], [8.04, 6.39, 4.97], [9.84, 4.79, 5.79], [9.83, 7.2, 6.55], [11.63, 5.6, 7.37], [9.85, 3.98, 8.19], [9.83, 6.41, 8.91], [11.61, 4.79, 9.78], [8.05, 7.21, 10.56], [9.77, 5.64, 11.2], [11.6, 4.4, 12.34], [9.77, 5.64, 13.48], [8.05, 7.21, 14.12], [11.61, 4.79, 14.91], [9.82, 6.41, 15.78], [9.85, 3.98, 16.49], [11.63, 5.6, 17.31], [9.83, 7.2, 18.14], [9.84, 4.79, 18.89], [8.04, 6.39, 19.72], [9.83, 7.99, 20.53], [9.83, 5.57, 21.28], [8.04, 7.2, 22.12], [0.91, 1.68, 12.34]], "top_of_the_easiest_route_A": [[-0.89, 3.9, 0.0], [0.89, 2.36, 1.13], [2.68, 0.77, 1.67], [2.68, 0.77, 23.01], [0.89, 2.36, 23.55], [2.68, 3.9, 0.0], [4.47, 2.36, 1.13], [6.26, 0.77, 1.67], [6.26, 0.77, 23.01], [4.47, 2.36, 23.55], [0.89, 7.9, 0.0], [2.68, 6.36, 1.13], [4.47, 4.77, 1.67], [4.47, 4.77, 23.01], [2.68, 6.36, 23.55], [6.26, 3.9, 0.0], [8.04, 2.36, 1.13], [9.83, 0.77, 1.67], [9.83, 0.77, 23.01], [8.04, 2.36, 23.55], [4.47, 7.9, 0.0], [6.26, 6.36, 1.13], [8.04, 4.77, 1.67], [8.04, 4.77, 23.01], [6.26, 6.36, 23.55], [8.04, 7.9, 0.0], [9.83, 6.36, 1.13], [11.62, 4.77, 1.67], [11.62, 4.77, 23.01], [9.83, 6.36, 23.55], [-0.9, 3.21, 2.56], [0.89, 1.57, 3.41], [0.89, 4.0, 4.15], [-0.9, 2.4, 4.97], [0.89, 0.8, 5.8], [0.89, 3.21, 6.54], [2.7, 1.61, 7.37], [0.91, -0.0, 8.21], [0.89, 2.46, 8.86], [2.72, 0.81, 9.75], [-1.02, 3.32, 10.48], [2.83, 0.18, 12.46], [0.89, 1.31, 13.82], [-0.83, 3.12, 14.09], [2.81, 0.73, 14.99], [0.9, 2.41, 15.86], [0.92, -0.05, 16.41], [2.71, 1.57, 17.34], [0.9, 3.19, 18.16], [0.9, 0.77, 18.88], [-0.89, 2.37, 19.73], [0.9, 3.98, 20.54], [0.9, 1.56, 21.28], [-0.89, 3.2, 22.12], [2.68, 3.21, 2.56], [4.47, 1.57, 3.4], [4.47, 3.99, 4.15], [2.68, 2.4, 4.96], [4.46, 0.79, 5.78], [4.48, 3.2, 6.55], [6.25, 1.58, 7.37], [4.46, -0.0, 8.2], [4.52, 2.44, 8.94], [6.23, 0.76, 9.8], [2.78, 3.33, 10.56], [4.48, 1.67, 11.22], [6.24, 0.06, 12.35], [4.53, 1.66, 13.5], [2.62, 3.14, 14.04], [6.25, 0.73, 14.93], [4.51, 2.39, 15.77], [4.5, -0.07, 16.53], [6.26, 1.55, 17.34], [4.49, 3.17, 18.14], [4.47, 0.76, 18.92], [2.69, 2.38, 19.73], [4.47, 3.98, 20.54], [4.47, 1.56, 21.29], [2.68, 3.2, 22.13], [0.9, 7.21, 2.57], [2.68, 5.58, 3.4], [2.68, 7.99, 4.17], [0.89, 6.39, 4.98], [2.69, 4.8, 5.78], [2.69, 7.19, 6.58], [4.5, 5.6, 7.39], [2.71, 4.02, 8.16], [2.72, 6.4, 8.95], [4.6, 4.81, 9.85], [0.87, 7.19, 10.66], [2.73, 5.68, 11.21], [4.39, 4.07, 12.36], [2.68, 5.56, 13.5], [0.84, 7.13, 14.05], [4.53, 4.69, 14.84], [2.71, 6.35, 15.74], [2.72, 3.97, 16.5], [4.5, 5.56, 17.27], [2.7, 7.16, 18.1], [2.7, 4.77, 18.9], [0.9, 6.36, 19.71], [2.69, 7.97, 20.52], [2.69, 5.56, 21.28], [0.9, 7.2, 22.12], [6.26, 3.21, 2.56], [8.04, 1.57, 3.4], [8.04, 3.99, 4.15], [6.25, 2.39, 4.96], [8.04, 0.78, 5.79], [8.02, 3.19, 6.54], [9.81, 1.6, 7.38], [8.02, -0.03, 8.19], [7.98, 2.42, 8.94], [9.8, 0.72, 9.73], [6.28, 3.27, 10.85], [8.06, 1.59, 11.2], [9.74, -0.09, 12.44], [8.04, 1.56, 13.49], [6.3, 3.27, 13.87], [9.72, 0.68, 15.0], [8.01, 2.38, 15.75], [8.01, -0.07, 16.54], [9.82, 1.56, 17.33], [8.04, 3.16, 18.14], [8.05, 0.76, 18.92], [6.26, 2.37, 19.74], [8.04, 3.97, 20.54], [8.05, 1.55, 21.29], [6.26, 3.2, 22.13], [4.47, 7.21, 2.56], [6.25, 5.57, 3.4], [6.25, 7.99, 4.17], [4.47, 6.4, 4.98], [6.25, 4.79, 5.77], [6.25, 7.2, 6.58], [8.01, 5.6, 7.39], [6.26, 4.0, 8.19], [6.25, 6.42, 9.02], [7.9, 4.84, 9.87], [4.77, 7.0, 10.97], [8.24, 3.91, 12.36], [6.43, 5.59, 12.51], [4.66, 6.93, 13.8], [7.99, 4.73, 14.82], [6.28, 6.32, 15.62], [6.27, 3.95, 16.48], [8.02, 5.54, 17.29], [6.25, 7.16, 18.08], [6.26, 4.76, 18.9], [4.48, 6.37, 19.7], [6.25, 7.97, 20.51], [6.26, 5.56, 21.28], [4.47, 7.2, 22.12], [8.04, 7.21, 2.56], [9.83, 5.58, 3.4], [9.83, 7.98, 4.16], [8.03, 6.39, 4.97], [9.81, 4.8, 5.77], [9.81, 7.18, 6.57], [11.61, 5.59, 7.38], [9.78, 4.02, 8.14], [9.78, 6.4, 8.95], [11.61, 4.82, 9.76], [7.91, 7.19, 10.77], [9.76, 5.67, 11.22], [11.61, 4.33, 12.34], [9.81, 5.55, 13.49], [8.04, 7.14, 13.98], [11.61, 4.74, 14.94], [9.8, 6.35, 15.75], [9.8, 3.96, 16.51], [11.62, 5.55, 17.32], [9.82, 7.14, 18.15], [9.82, 4.76, 18.91], [8.03, 6.37, 19.71], [9.83, 7.97, 20.54], [9.83, 5.56, 21.28], [8.04, 7.2, 22.12], [0.83, 1.76, 11.42]]}, "notes_on_the_results": {"doubts": ["For Pb in place of Cu, with one Cu vacancy, at the boundary: its highest hop along [001] moves 5 atoms at once, by 8.9 Å in all, in a cell only 8.8 Å wide, so its barrier may depend on that width.", "For Pb in place of Cu, with one Cu vacancy, at the boundary: its highest hop along [1-20] moves 5 atoms at once, by 8.9 Å in all, in a cell only 8.8 Å wide, so its barrier may depend on that width.", "For Pb as an interstitial, or on a site beside an interstitial Cu atom, at the boundary: at its highest point along [001] the two sides have sheared by 0.4 Å, which one defect couldn't do to a wide boundary, so that barrier may depend on the cell's width.", "For Pb as an interstitial, or on a site beside an interstitial Cu atom, at the boundary: its highest hop along [001] moves 5 atoms at once, by 8.0 Å in all, in a cell only 8.8 Å wide, so its barrier may depend on that width."]}, "run_times": ["search for forms and paths on the learned potential PET-MAD, 23 runs (107 to 181 atoms): 2 to 5,252 s each on 8 vCPUs (AMD EPYC, AMD EPYC 9755, Intel Xeon).", "search for forms and paths on the learned potential PET-MAD, 3 runs (179 to 181 atoms): 65 to 5,521 s each on 16 vCPUs (AMD EPYC, AMD EPYC 9755, Intel Xeon).", "force constants on the learned potential PET-MAD, from which DFT's optimiser starts, 17 runs (179 to 181 atoms): 57 to 315 s each on 8 vCPUs (AMD EPYC, AMD EPYC 9755, Intel Xeon).", "r²SCAN relaxations of forms, paths and saddles in the DFT code, 22 runs (179 to 181 atoms): 13 to 164 s each on one H100.", "r²SCAN single point, with a search for lower electronic states, in the DFT code, 25 runs (107 to 181 atoms): 35 to 71 s each on one H100.", "PBEsol stresses of the perfect crystal, for its lattice, in the DFT code (1 atoms): 4 s on 16 vCPUs (AMD EPYC).", "PBEsol single point, with a search for lower electronic states, in the DFT code, 9 runs (179 to 181 atoms): 29 to 35 s each on one H100.", "RPBE stresses of the perfect crystal, for its lattice, in the DFT code (1 atoms): 5 s on 16 vCPUs (AMD EPYC).", "RPBE single point, with a search for lower electronic states, in the DFT code, 9 runs (179 to 181 atoms): 29 to 35 s each on one H100.", "r²SCAN single point, with a search for lower electronic states, in the DFT code, 2 runs (108 to 180 atoms): 371 to 819 s each on 16 vCPUs (AMD EPYC).", "PBEsol single point, with a search for lower electronic states, in the DFT code (180 atoms): 609 s on 16 vCPUs (AMD EPYC).", "RPBE single point, with a search for lower electronic states, in the DFT code (180 atoms): 500 s on 16 vCPUs (AMD EPYC).", "r²SCAN relaxations of forms, paths and saddles in the DFT code, 5 runs (107 to 108 atoms): 249 to 477 s each on 8 vCPUs (AMD EPYC 9755).", "PBEsol single point, with a search for lower electronic states, in the DFT code, 4 runs (107 to 108 atoms): 311 to 678 s each on 8 vCPUs (AMD EPYC, AMD EPYC 9755).", "RPBE single point, with a search for lower electronic states, in the DFT code, 4 runs (107 to 108 atoms): 339 to 638 s each on 8 vCPUs (AMD EPYC, AMD EPYC 9755)."]}